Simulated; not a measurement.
{"formula": "KAuO2", "space_group": "Cmcm", "property": "orbital make-up of the electronic states", "method": {"name": "r²SCAN, with Löwdin's projections of the states", "program": "our DFT code", "known_error": "In our tests on 61 crystals, our DFT code and VASP agreed within 0.05 eV on a centre and 1 point on a share nine times in ten, but another choice of orbitals often changes a share by 10 to 60% of itself, and typically moves a centre by 0.1 eV, or by 0.3 for an early metal's d and 0.7 for a metal's p."}, "notes": ["Our DFT code projects the states on free atoms' orbitals, made orthogonal by Löwdin's method, and our own script averages over energy, so counts and shares are approximate.", "A shell's centre is the mean energy of the middle 80% of its filled states, over all its element's atoms, and its marks are the means around their 10% and 90% points. Its count includes its share of the bonds, so a formally empty shell has one too.", "What a shell has below the lowest energy that is counted, as in the 2s bands of N, O and F, is left out, so its count can be short.", "Energies are from the valence-band top, and states are counted down to −12 eV, or −17 for K 3p. A shell may have gaps between its marks, so its centre is a mean and needn't be a level. Weight in a distant band can pull a mark far out, and the centre too.", "The shares of the highest filled and the lowest empty state are means over any states that are degenerate with them. Those within 0.3 eV can differ, since a flatter band nearby can outweigh that state.", "The rest of the states lies in shells that aren't named, such as most elements' outer s, or in no orbital, as between the atoms. Most metals' empty p shells aren't projected on, so their neighbours' counts and shares take in part of that weight.", "These states are calculated without spin–orbit coupling, which would split Au 5d.", "The remaining notes are on the crystal's structure and ground state.", "In our tests on compounds of Rh, Ir, Pd, Pt or Au with oxygen or a halogen, the gap in r²SCAN was typically 30 to 50% narrower than HSE06's, which may itself be too wide."], "values": {"filled_shells": {"K 3p": {"electrons_per_atom": 6.0, "centre_eV": -12.53, "lower_mark_eV": -12.6, "upper_mark_eV": -12.4}, "Au 5d": {"electrons_per_atom": 8.7, "centre_eV": -4.12, "lower_mark_eV": -6.6, "upper_mark_eV": -1.3}, "O 2p": {"electrons_per_atom": 5.0, "centre_eV": -2.89, "lower_mark_eV": -6.2, "upper_mark_eV": -0.6}}, "shares_within_0.3_eV_of_the_valence_band_top_percent": {"O 2p": 71, "Au 5d": 27, "the rest": 2}, "shares_within_0.3_eV_of_the_conduction_band_bottom_percent": {"O 2p": 48, "Au 5d": 41, "the rest": 11}, "shares_of_the_highest_filled_state_percent": {"O 2p": 73, "Au 5d": 26, "the rest": 1}, "shares_of_the_lowest_empty_state_percent": {"O 2p": 41, "Au 5d": 40, "the rest": 18}}, "structure": {"cell": {"a": 4.232, "b": 11.992, "c": 6.01}, "sites": [["K", "4c", 0, 0.2067, 0.25], ["Au", "4c", 0, 0.4972, 0.25], ["O", "8f", 0, 0.389, 0.5055]], "relaxed_in": "r²SCAN", "starting_structure": "a calculated one from the Materials Cloud three-dimensional crystals database, as copied in the data set Massive Atomic Diversity"}, "ground_state": {"method": "r²SCAN", "program": "our DFT code", "energy_above_hull_meV_per_atom": 12, "magnetic_order": "none"}, "notes_on_the_results": {"notes": ["The highest energy at which K 3p holds most of the states is −12.33 eV, and the next band begins 5.20 eV above that.", "The remaining notes are on the crystal's structure and ground state.", "The crystal lies 12 meV per atom above another structure of this formula, one from our own calculations in space group Cmce.", "Another structure of this formula, a measured one (COD 1510202) in space group Pmmm, lies 6 meV per atom below the crystal."]}, "run_times": {"this_property": ["Our DFT code, r²SCAN single point with density of states (8 atoms, 196 k-points, 1,764-point k-mesh for the density of states): 12 s on 16 vCPUs (AMD EPYC)."]}}